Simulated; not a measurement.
{"formula": "Sn3(P2O7)2", "space_group": "P2_1/c", "property": "refractive index and optical absorption", "method": {"name": "r²SCAN by independent particles, moved to HSE06's gap, without excitons, local fields, phonons or spin–orbit coupling", "program": "dft", "known_error": "In our tests on 54 crystals with direct gaps over 1.2 eV, it missed the refractive index measured below the gap by 3% on average, while Abbe numbers were about a quarter too high, and absorption near the edge was often only half the measured."}, "notes": ["Coordinates of k are in the reciprocal axes of the conventional cell.", "The remaining notes are on the crystal's structure and ground state.", "The gap in r²SCAN is typically 20 to 30% too narrow, by our tests."], "caution": "The crystal's structure or ground state is in some doubt; see the notes after the results.", "structure": {"cell": {"a": 9.184, "b": 8.866, "c": 7.805, "beta": 106.97}, "sites": [["Sn", "2a", 0, 0, 0], ["Sn", "4e", 0.3034, 0.0704, 0.7062], ["P", "4e", 0.1385, 0.6836, 0.8716], ["P", "4e", 0.3341, 0.4701, 0.7855], ["O", "4e", -0.0038, 0.1385, 0.7895], ["O", "4e", 0.1369, 0.6469, 0.4034], ["O", "4e", 0.1489, 0.5944, 1.039], ["O", "4e", 0.1939, 0.0989, 0.1462], ["O", "4e", 0.289, 0.6445, 0.8127], ["O", "4e", 0.3619, 0.1116, 0.4621], ["O", "4e", 0.5318, -0.0291, 0.7878]], "relaxed_in": "r²SCAN", "starting_structure": "a calculated one from the Materials Project"}, "values": {"refractive_index_at_long_wavelengths": 1.73, "electronic_permittivity": 3.0, "refractive_index_at_589_nm": 1.76, "refractive_index_at_589_nm_by_polarisation": {"at 22° from c": 1.76, "along b": 1.76, "at 39° from a": 1.77}, "birefringence_at_long_wavelengths": 0.011, "birefringence_at_589_nm": 0.012, "abbe_number": 35, "onset_of_direct_absorption_at_1_per_μm_eV": 4.86, "onset_above_band_gap_eV": 0.06, "onset_of_direct_absorption_at_10_per_μm_eV": 4.9, "direct_absorption_at_589_nm_per_μm": 0, "efficiency_of_an_ideal_solar_cell_0.5_μm_thick_by_direct_absorption_percent": 0.0}, "ground_state": {"method": "r²SCAN", "program": "dft", "energy_above_hull_meV_per_atom": 34, "magnetic_order": "none"}, "notes_on_the_results": {"notes": ["Every transition is moved up by 0.76 eV, which makes the least direct gap 4.86 eV, as in HSE06. The band gap in HSE06 is 4.81 eV, and without phonons nothing is absorbed between the two.", "The transition across r²SCAN's least direct gap, at a point near k = (0.55, 0.11, −0.29), is weak: its Kane energy 2|p|²/m is 0.04 eV, as a mean over polarisations. The first transition at that point whose mean Kane energy is 1 eV or more lies 0.15 eV higher. But absorption is strong just above that gap, so the transition across the least direct gap doesn't describe the edge.", "Some polarisation reaches 1 per μm at 4.86 eV, and at 5.02 eV all of them do, a spread of 0.15 eV. The first polarisation lies at 36° from a and the last at 53° from c, 90° apart.", "Up to 12 eV, the mean ε₂, smoothed by 0.1 eV, has 5 peaks, of which the lowest in energy and the most prominent are 1.2 at 5.1 eV, 3.1 at 6.1 eV, 2.5 at 7.1 eV and 3.0 at 7.9 eV.", "The onsets share the error of HSE06's gap. In our tests on crystals other than halides to which it gave 4 to 6 eV, HSE06 missed 14 measured band gaps by 0.4 eV on average, nearly always too narrow, and 28 edges of absorption by as much, either way.", "The remaining notes are on the crystal's structure and ground state.", "The crystal's relaxation moved far from the starting structure."]}, "run_times": {"this_property": ["HSE06 single point with band energies (42 atoms, 12 k-points, bands at 9 k-points): 57 s on 16 vCPUs (Intel Xeon).", "r²SCAN single point with independent-particle optics (42 atoms, 30 k-points, 274 bands, k·p interpolation between the k-points): 1.7 min on 16 vCPUs (Intel Xeon).", "r²SCAN single point with independent-particle optics (42 atoms, 30 k-points, 1 k-point for the optics, 73 empty bands): 35 s on 16 vCPUs (Intel Xeon).", "Together these used 51 vCPU-minutes."]}}